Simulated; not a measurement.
{"formula": "HfAl3", "space_group": "I4/mmm", "property": "relaxed structure and ground state", "method": {"name": "PBE", "program": "dft", "in_general": "The crystal is relaxed with density functional theory in a plane-wave PAW code, using PBE, a GGA functional, with spin. DFT starts from a learned potential's guess (PET-MAD or PET-OMat) where that lies near the starting structure, and from the starting structure too where the guess goes far. A few collinear magnetic orders are tried wherever a moment survives, and the relaxation keeps the starting symmetry unless such an order lowers it. All this is at 0 K, for perfectly ordered crystals, without zero-point energy, spin–orbit coupling, a Hubbard U or long-range dispersion forces."}, "values": {"volume_Å3_per_atom": 17.19, "density_g_per_cm3": 6.27, "formation_energy_eV_per_atom": -0.397, "band_gap_eV": 0.0, "magnetic_order": "none"}, "structure": {"cell": {"a": 3.999, "c": 17.199}, "sites": [["Hf", "4e", 0, 0, 0.1195], ["Al", "4c", 0, 0.5, 0], ["Al", "4d", 0, 0.5, 0.25], ["Al", "4e", 0, 0, 0.3752]], "relaxed_in": "PBE", "starting_structure": "a calculated one from the Materials Project", "before_relaxation": {"space_group": "I4/mmm", "cell": {"a": 3.97, "c": 17.086}, "sites": [["Hf", "4e", 0, 0, 0.1194], ["Al", "4c", 0, 0.5, 0], ["Al", "4d", 0, 0.5, 0.25], ["Al", "4e", 0, 0, 0.3751]]}}, "notes_on_the_results": {"notes": ["Relaxed HfAl₃: space group I4/mmm, 8 atoms in the primitive cell, 17.19 Å³ per atom, 6.27 g/cm³", "Neighbours: Hf has 12 Al (4 at 2.83, 4 at 2.87 and 4 at 3.01 Å) [cuboctahedron]. Al1 has 8 Al (4 at 2.83 and 4 at 2.93 Å) and 4 Hf at 2.87 Å [cuboctahedron]. Al2 has 8 Al (4 at 2.83 and 4 at 2.94 Å) and 4 Hf at 3.01 Å [cuboctahedron]. Al3 has 4 Hf at 2.83 Å and 8 Al (4 at 2.93 and 4 at 2.94 Å) [cuboctahedron]. The shortest Hf–Hf distance is 4.00 Å.", "Formation energy: −0.397 eV per atom, from hcp Hf (space group P6_3/mmc) and fcc Al (space group Fm-3m).", "Magnetism: no moments survive from a start with parallel spins.", "Band gap (PBE): none, so it is a metal. The density of states at the Fermi level, averaged over about 0.1 eV, is 0.30 per eV per atom."]}, "run_times": {"this_calculation": ["The learned potential PET-MAD, first guess at the structure, which DFT may not use (8 atoms): 7 s on 4 vCPUs (AMD EPYC).", "PBE single point, 4 runs (8 atoms): from 3 s (64 k-points, spin-polarised) to 5 s (675 k-points) on 4 vCPUs (AMD EPYC), summing to 15 s.", "PBE relaxation (8 atoms, 400 k-points, 6 steps): 6 s on 4 vCPUs (AMD EPYC).", "PBE single point with band energies (8 atoms, 400 k-points, bands at 157 k-points): 8 s on 4 vCPUs (AMD EPYC).", "Together these used 2.4 vCPU-minutes."]}}